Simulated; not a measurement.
{"formula": "LaAu2Zn4", "space_group": "P4_2/mnm", "property": "optical response and colour of a metal", "method": {"name": "r²SCAN", "program": "dft", "known_error": "In our tests on 21 metals, its reflectance near 633 nm missed the measured one by 4 percentage points in the median, but by 19 to 28 in copper, TiN and AuAl₂, and in an earlier test by 38 in VN."}, "notes": ["The spectrum is that of independent particles, without local fields or spin–orbit coupling. The free electrons' damping isn't calculated, but taken as 0.1 eV. The transitions between bands are smeared by 0.1 eV, and their lifetimes, which would smooth peaks and dips, are left out.", "A reflectance is a flat surface's at normal incidence, and the colour is that of its mirror reflection in daylight. They and ε are means over polarisations. The film is free-standing and has that mean ε, and the sunlight is AM1.5G. The sphere is far smaller than the wavelength, and a value for a range is a mean over photon energy.", "r²SCAN puts the filled d bands of Au too high, so any transitions from them begin too low, in a true metal by some tenths of an eV. r²SCAN misplaces the f levels of La, so the transitions from or to them are unreliable.", "The lowest plasmon is taken as the first energy at which ε₁ rises through zero with an ε₂ under 2, or under 5 if that zero is sharp. The strongest peak of energy loss can lie far higher. Over 8 eV ε₁ often grazes zero, so the plasmon can be many eV wide, and another zero could have counted. Its energy hasn't been tested against measurement."], "structure": {"cell": {"a": 7.785, "c": 4.289}, "sites": [["La", "2a", 0, 0, 0], ["Au", "4f", 0.2867, 0.2867, 0], ["Zn", "8i", 0.1487, 0.59, 0]], "relaxed_in": "r²SCAN", "starting_structure": "a calculated one from the Alexandria database"}, "values": {"unscreened_plasma_energy_of_free_electrons_eV": 4.07, "least_unscreened_plasma_energy_over_polarisations_eV": 3.77, "polarisation_of_plasmon_and_onset": "along c", "lowest_plasmon_eV": 11.79, "interband_onset_eV": null, "reflectance_percent": {"450 nm": 61, "550 nm": 65, "633 nm": 63, "650 nm": 64}, "permittivity_at_633_nm": {"ε1": -8.3, "ε2": 23}, "interband_ε2": {"0.5 eV": 104, "0.75 eV": 69, "1 eV": 40, "1.25 eV": 30, "1.5 eV": 32, "2 eV": 22, "3 eV": 13, "5 eV": 4.5}, "plasmonic_quality_−ε1/ε2_at_633_nm": 0.37, "colour_CIELAB": {"L*": 84, "a*": -2, "b*": 2, "C*": 3}, "sunlight_absorbed_by_an_opaque_piece_percent": 33, "daylight_through_a_10_nm_film_percent": 19, "width_of_hyperbolic_range_eV": 0.0, "absorption_of_a_small_sphere_in_water_um2_per_um3": {"400 to 700 nm": 15, "700 to 1350 nm": 4.2}, "mean_interband_ε2_from_800_to_2500_nm": 51}, "ground_state": {"method": "r²SCAN", "program": "dft", "energy_above_hull_meV_per_atom": 15, "magnetic_order": "none"}, "notes_on_the_results": {"notes": ["The free electrons' plasma energy is 4.07 eV (3.8 across c and 4.6 along c). The plasmon is given for light polarised along c, where the crystal conducts best. With the transitions between bands, the lowest plasmon lies at 11.79 eV, where that polarisation's ε₁ rises through zero and ε₂, with the free electrons' part, is 1.2.", "Up to 8 eV, the mean ε₂ of the transitions between bands has a local peak of 5.4 at 5.5 eV. For light polarised along c, the ε₂ of the transitions between bands is already over 1 at 0.3 eV, the lowest energy that is looked at, so no onset is given. A clear window, in which it stays under 1 just above the plasmon, is looked for only where the plasmon lies under 5 eV.", "At 633 nm, depending on the polarisation, it reflects 64% across c and 62% along c, a contrast of 2 points.", "Between 0.5 and 5 eV, a small sphere of it in water absorbs with its most prominent peak at 4.76 eV, where its cross-section for each volume is 116 μm² per μm³ and ε is −2.7 + 4.0i for the polarisation that absorbs most. The sphere's plasmon needs ε₁ near −3.5 and a small ε₂."]}, "run_times": {"this_property": ["r²SCAN single point with independent-particle optics (14 atoms, 224 k-points, 112-point k-mesh for the optics, 199 bands, k·p interpolation between the k-points): 2.5 min on 4 vCPUs (AMD EPYC)."]}}